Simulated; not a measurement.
{"material": "amorphous SiO₂/largely crystalline HfO₂ with an oxide layer of 75% Ac and 25% Gd", "family": "dipole layers between amorphous silica and largely crystalline hafnia", "design": {"dopant": "Gd", "codopant": "Ac", "share": 75}, "added_cations_1e14_per_cm2": {"Ac": 5.44, "Gd": 1.81}, "method": "Learned potentials made this structure. NEP89 quenched the two films, and PET-MAD relaxed them, and then, with every mass set to 25 u, melted the middle of the stack at 5000 K, held it at 3200 K for 4.5 ps, cooled it to 1400 K in 9 ps and then to 100 K, and relaxed it. r²SCAN in VASP at 420 eV (PAW, Γ point, dipole correction) then relaxed it for up to 12 steps, towards 0.12 eV/Å. Atoms tagged 0 stayed where the potentials put them, and those tagged 2 moved as one body. A threshold shift is the vacuum step of a blank, which is the same stack with a layer of HfO₂, less this stack's. The learned potential is poor for open 4f shells, so it melted Y in place of Gd, and only the DFT relaxation tells the two apart. There Gd is trivalent, with its 4f electrons held in the core, so their levels are left out of the gap. Our DFT code has no PAW file of Eu, Gd or Yb with 4f in the core, so VASP calculated these cells. The undoped ones are our DFT code's.", "check_against_measurements": "This method missed its check: for six elements, differences between mean shifts were 0.32 V off, where 0.25 was allowed and predicting no change gives 0.44. That supports a large change's direction, and not its size. The other quantities are unchecked. No measured shift was compared for Ac. Measured with Gd alone, in other stacks: about −0.35 V from a cap of unknown dose, though +0.11 V without the gate's silicon overlayer (Caraveo-Frescas et al., Applied Physics Letters, 2012).", "limits": "There is no silicon channel, gate metal or fixed charge, and the layer was put at the interface by hand. The potentials have no explicit long-range electrostatics. PET-MAD's energies favour large dipoles more than r²SCAN's do, so it probably exaggerates differences between layers. The slab's free faces can set its gap. The melt's height is fixed by an assumed volume for each oxide, which the added thickness mostly repeats.", "note": "This is one small glass. Its step scatters from glass to glass by 0.6 to 1.2 V, depending on the layer, so only the mean of many is a prediction. A state's shares are of its weight inside VASP's PAW spheres, and another division would give other shares.", "zero_of_the_shifts": "The blank only adds HfO₂ to HfO₂, which should shift nothing, yet its vacuum step lies 0.26 ± 0.05 V from that of the stack with no layer, for an unknown cause. So the zero of these shifts is unsure by about that much, and those from the blank were mostly more negative than the measured ones.", "threshold_shift_of_all_cells_V": {"mean": -0.62, "standard_error": 0.065, "cells": 128, "mean_from_the_stack_with_no_layer": -0.355}, "r2SCAN": {"vacuum_step_hafnia_less_silica_eV": -1.199, "slab_gap_eV": 3.534, "highest_filled_state_shares": {"O": 0.92, "Si": 0.0, "Hf": 0.03, "Ac": 0.03, "Gd": 0.02}, "lowest_empty_state_shares": {"O": 0.15, "Si": 0.0, "Hf": 0.85, "Ac": 0.0, "Gd": 0.0}, "threshold_shift_V": 0.028, "largest_force_left_eV_per_angstrom": 0.159, "dopants": {"Ac": {"effective_coordination_number": 6.07, "oxygen_bond_angstrom": 2.551, "share_of_its_oxygens_on_Si": 0.24, "share_of_its_oxygens_on_Hf": 0.76}, "Gd": {"effective_coordination_number": 4.96, "oxygen_bond_angstrom": 2.281, "share_of_its_oxygens_on_Si": 0.18, "share_of_its_oxygens_on_Hf": 0.82}}, "Si_O_Si_bridges": 45, "oxygens_on_one_Si": 6, "O_O_bonds": 0}, "structure_from_the_learned_potentials": {"cell_angstrom": [10.5, 10.5, 30.0], "elements": "O O O O O Si Si O O O O O O O Si O O Si O O O Si Si Si Si O O Si O O O Si O Si O O O O O O O Si O O O Si O Si O O Si Si O O Si O Si O O Si Si O O O Si O Si O O Si O Si Hf Hf Hf Hf Hf O O O O Hf O O Hf O Hf Hf Hf O O O O Hf O Hf O O O O O O O O O O O O O O O Hf Hf O Hf O Hf O O O Hf O Hf O O O O Hf O Hf O Hf Hf Hf O O O O O O O O O Hf Ac O O O O O O Ac Ac Ac Gd O O O Ac O O O Gd Ac", "tags": "11101111001111100001111010001011000001101101100001000001001011000110000121212121212221212211122211122221221121121221221211112211111121221221221111111111111111111111", "positions_angstrom": [[3.306, 8.482, 12.718], [2.657, 7.379, 10.476], [2.191, 4.592, 10.229], [6.349, 4.383, 5.938], [6.996, 8.959, 9.474], [3.466, 7.064, 11.843], [2.005, 4.52, 11.85], [5.019, 6.614, 11.689], [3.03, 7.819, 6.29], [0.044, 4.913, 8.668], [10.321, 0.256, 10.216], [8.292, 10.043, 11.671], [0.22, 9.262, 12.452], [7.204, 4.934, 11.47], [3.608, 9.88, 11.777], [4.617, 9.996, 6.458], [5.6, 1.878, 5.944], [1.66, 4.864, 8.725], [2.139, 3.711, 7.692], [2.73, 5.844, 12.588], [7.48, 7.518, 11.638], [7.729, 3.441, 11.034], [2.461, 8.707, 9.547], [7.954, 4.515, 6.202], [6.492, 6.33, 11.07], [3.749, 8.804, 8.639], [10.024, 2.492, 7.624], [2.183, 3.877, 6.071], [6.601, 2.765, 10.124], [4.959, 3.397, 8.017], [3.22, 0.696, 12.659], [8.993, 2.115, 13.644], [3.728, 3.622, 5.642], [8.817, 10.15, 6.338], [9.662, 0.844, 5.606], [1.021, 2.878, 5.476], [1.15, 9.013, 8.637], [8.028, 2.7, 12.458], [6.409, 6.431, 9.46], [2.187, 6.271, 8.129], [2.906, 3.292, 12.415], [3.991, 2.13, 12.124], [5.723, 0.973, 8.417], [9.447, 8.376, 10.0], [2.539, 9.932, 10.586], [6.803, 7.678, 8.489], [1.872, 5.429, 5.663], [10.202, 9.527, 9.121], [5.679, 7.827, 7.32], [5.145, 9.789, 11.468], [5.149, 3.364, 6.39], [10.038, 2.383, 5.996], [9.385, 9.998, 7.839], [8.171, 4.303, 7.818], [5.798, 0.552, 6.835], [4.213, 2.097, 10.463], [9.48, 3.697, 8.566], [8.848, 3.365, 5.456], [9.522, 3.298, 14.614], [4.233, 8.568, 7.125], [8.027, 8.729, 10.706], [9.062, 3.361, 10.102], [7.244, 10.468, 6.455], [8.555, 5.945, 5.686], [9.135, 7.288, 6.405], [5.288, 2.139, 13.053], [5.317, 2.32, 9.248], [8.223, 7.359, 7.764], [0.26, 7.228, 6.582], [1.817, 6.752, 6.618], [8.934, 8.699, 5.603], [9.952, 10.464, 11.779], [1.037, 1.422, 24.108], [4.642, 5.002, 20.209], [3.632, 3.173, 23.023], [10.35, 8.327, 20.417], [8.88, 6.672, 23.0], [3.138, 0.684, 20.348], [2.516, 4.921, 22.727], [8.322, 0.774, 17.961], [7.76, 4.923, 22.715], [7.637, 4.604, 18.973], [5.003, 3.177, 24.496], [7.445, 10.167, 24.533], [6.297, 1.421, 24.119], [9.416, 8.574, 18.742], [3.633, 6.674, 23.02], [9.964, 3.378, 16.68], [8.878, 10.172, 22.999], [2.189, 3.17, 24.544], [4.658, 1.227, 17.978], [1.935, 7.497, 17.472], [7.943, 3.472, 17.24], [6.297, 4.922, 24.116], [10.247, 3.172, 24.475], [1.042, 4.92, 24.11], [3.933, 3.205, 20.879], [6.453, 5.793, 20.167], [7.384, 8.688, 14.925], [5.042, 1.429, 22.538], [5.042, 8.423, 22.536], [7.446, 6.672, 24.531], [2.188, 6.673, 24.537], [4.467, 8.733, 18.827], [7.762, 8.422, 22.712], [10.289, 1.426, 22.518], [0.508, 1.824, 16.906], [1.274, 3.471, 20.507], [10.29, 8.426, 22.52], [3.709, 6.657, 20.923], [5.866, 3.471, 19.028], [6.299, 8.42, 24.115], [0.001, 4.966, 20.41], [7.445, 3.174, 24.533], [1.041, 8.423, 24.107], [3.753, 5.709, 18.516], [3.63, 10.176, 23.019], [5.001, 10.176, 24.491], [9.78, 4.722, 18.537], [2.187, 10.173, 24.54], [4.606, 9.744, 17.041], [9.093, 6.616, 20.845], [7.993, 10.078, 16.302], [8.914, 9.961, 20.914], [10.248, 6.674, 24.474], [5.001, 6.674, 24.496], [7.528, 6.32, 17.86], [4.876, 1.616, 19.9], [6.542, 0.566, 20.154], [6.714, 6.988, 16.06], [5.53, 5.294, 15.89], [2.857, 7.551, 19.257], [8.878, 3.173, 23.0], [1.448, 1.596, 20.82], [2.514, 1.425, 22.725], [10.29, 4.921, 22.522], [0.068, 1.024, 19.592], [2.516, 8.426, 22.726], [5.04, 4.927, 22.537], [1.532, 9.119, 19.721], [10.245, 10.178, 24.473], [7.761, 1.422, 22.722], [4.727, 7.986, 15.897], [8.464, 1.172, 19.871], [6.841, 8.256, 19.776], [10.096, 1.238, 12.801], [8.469, 6.221, 15.286], [0.998, 7.167, 14.781], [8.202, 1.08, 14.632], [0.506, 4.538, 12.352], [8.648, 3.241, 20.515], [10.045, 6.954, 17.068], [5.85, 2.826, 16.452], [6.326, 10.386, 13.414], [10.196, 5.519, 14.078], [1.044, 6.586, 20.014], [5.95, 0.383, 15.859], [2.711, 10.084, 16.534], [1.357, 9.426, 14.456], [10.0, 9.502, 16.186], [6.827, 8.822, 17.419], [0.654, 4.838, 16.056], [0.812, 10.374, 17.801], [3.182, 6.109, 16.02]]}, "structure_after_r2SCAN": {"cell_angstrom": [10.5, 10.5, 30.0], "elements": "O O O O O Si Si O O O O O O O Si O O Si O O O Si Si Si Si O O Si O O O Si O Si O O O O O O O Si O O O Si O Si O O Si Si O O Si O Si O O Si Si O O O Si O Si O O Si O Si Hf Hf Hf Hf Hf O O O O Hf O O Hf O Hf Hf Hf O O O O Hf O Hf O O O O O O O O O O O O O O O Hf Hf O Hf O Hf O O O Hf O Hf O O O O Hf O Hf O Hf Hf Hf O O O O O O O O O Hf Ac O O O O O O Ac Ac Ac Gd O O O Ac O O O Gd Ac", "tags": "11101111001111100001111010001011000001101101100001000001001011000110000121212121212221212211122211122221221121121221221211112211111121221221221111111111111111111111", "positions_angstrom": [[3.39, 8.493, 12.663], [2.626, 7.384, 10.473], [2.236, 4.614, 10.198], [6.349, 4.383, 5.938], [6.999, 8.978, 9.442], [3.457, 7.059, 11.827], [1.908, 4.555, 11.795], [5.001, 6.577, 11.661], [3.03, 7.819, 6.29], [0.044, 4.913, 8.668], [10.339, 0.307, 10.152], [8.303, 10.142, 11.607], [0.217, 9.374, 12.399], [7.227, 4.972, 11.434], [3.744, 9.868, 11.733], [4.617, 9.996, 6.458], [5.6, 1.878, 5.944], [1.66, 4.864, 8.725], [2.139, 3.711, 7.692], [2.711, 5.828, 12.565], [7.47, 7.56, 11.62], [7.705, 3.477, 10.994], [2.461, 8.722, 9.556], [7.954, 4.515, 6.202], [6.491, 6.36, 11.066], [3.749, 8.804, 8.639], [10.024, 2.492, 7.624], [2.183, 3.877, 6.071], [6.566, 2.792, 10.109], [4.959, 3.397, 8.017], [3.377, 0.703, 12.628], [9.104, 2.358, 13.551], [3.728, 3.622, 5.642], [8.817, 10.15, 6.338], [9.662, 0.844, 5.606], [1.021, 2.878, 5.476], [1.15, 9.013, 8.637], [7.983, 2.698, 12.394], [6.396, 6.445, 9.454], [2.187, 6.271, 8.129], [2.645, 3.211, 12.332], [3.901, 2.233, 12.065], [5.723, 0.973, 8.417], [9.431, 8.403, 10.011], [2.622, 9.951, 10.583], [6.803, 7.678, 8.489], [1.872, 5.429, 5.663], [10.202, 9.527, 9.121], [5.679, 7.827, 7.32], [5.278, 9.816, 11.426], [5.149, 3.364, 6.39], [10.038, 2.383, 5.996], [9.385, 9.998, 7.839], [8.171, 4.303, 7.818], [5.798, 0.552, 6.835], [4.157, 2.136, 10.414], [9.48, 3.697, 8.566], [8.848, 3.365, 5.456], [9.596, 3.633, 14.407], [4.233, 8.568, 7.125], [8.004, 8.793, 10.708], [9.045, 3.345, 10.082], [7.244, 10.468, 6.455], [8.555, 5.945, 5.686], [9.135, 7.288, 6.405], [5.168, 2.495, 12.983], [5.294, 2.324, 9.24], [8.223, 7.359, 7.764], [0.26, 7.228, 6.582], [1.817, 6.752, 6.618], [8.934, 8.699, 5.603], [9.957, 10.575, 11.725], [1.128, 2.017, 23.859], [4.676, 5.541, 19.974], [3.722, 3.768, 22.774], [10.416, 8.895, 20.178], [8.97, 7.267, 22.751], [3.299, 1.193, 20.221], [2.606, 5.516, 22.479], [8.523, 1.328, 17.76], [7.851, 5.518, 22.467], [7.668, 5.137, 18.72], [5.093, 3.772, 24.248], [7.535, 10.762, 24.284], [6.387, 2.016, 23.871], [9.52, 9.167, 18.498], [3.723, 7.269, 22.772], [9.981, 3.86, 16.472], [8.968, 10.767, 22.75], [2.279, 3.765, 24.296], [4.742, 1.714, 17.833], [2.025, 8.089, 17.246], [7.956, 3.969, 17.051], [6.388, 5.517, 23.868], [10.337, 3.767, 24.226], [1.132, 5.515, 23.861], [3.936, 3.744, 20.66], [6.485, 6.314, 19.92], [7.501, 9.148, 14.818], [5.132, 2.023, 22.289], [5.133, 9.018, 22.288], [7.536, 7.267, 24.282], [2.278, 7.268, 24.288], [4.508, 9.246, 18.664], [7.852, 9.017, 22.464], [10.38, 2.021, 22.27], [0.637, 2.423, 16.794], [1.326, 4.077, 20.267], [10.38, 9.021, 22.271], [3.788, 7.218, 20.704], [5.89, 4.001, 18.862], [6.389, 9.015, 23.866], [0.027, 5.521, 20.161], [7.536, 3.768, 24.284], [1.131, 9.018, 23.859], [3.753, 6.217, 18.329], [3.721, 10.77, 22.771], [5.092, 10.77, 24.243], [9.795, 5.243, 18.304], [2.277, 10.768, 24.292], [4.717, 10.221, 16.874], [9.151, 7.211, 20.631], [8.118, 10.534, 16.204], [9.026, 10.536, 20.692], [10.338, 7.268, 24.226], [5.092, 7.269, 24.248], [7.594, 6.851, 17.648], [5.012, 2.173, 19.71], [6.699, 1.176, 19.929], [6.773, 7.462, 15.87], [5.599, 5.804, 15.66], [2.896, 8.085, 19.043], [8.969, 3.768, 22.751], [1.627, 2.212, 20.574], [2.604, 2.02, 22.476], [10.38, 5.516, 22.273], [0.214, 1.581, 19.446], [2.607, 9.021, 22.478], [5.13, 5.522, 22.288], [1.628, 9.652, 19.556], [10.336, 10.773, 24.225], [7.851, 2.017, 22.473], [4.811, 8.495, 15.721], [8.621, 1.743, 19.651], [6.88, 8.779, 19.619], [10.152, 1.398, 12.701], [8.505, 6.661, 15.073], [1.113, 7.558, 14.599], [8.329, 1.412, 14.612], [0.392, 4.721, 12.167], [8.748, 3.821, 20.32], [10.145, 7.443, 16.867], [5.853, 3.285, 16.231], [6.4, 10.798, 13.324], [10.228, 6.007, 13.843], [1.064, 7.131, 19.727], [6.036, 0.85, 15.714], [2.84, 10.646, 16.347], [1.503, 9.836, 14.318], [10.114, 10.001, 15.984], [6.843, 9.38, 17.293], [0.661, 5.29, 15.83], [0.921, 10.898, 17.605], [3.228, 6.579, 15.82]]}, "run_times": ["melt and quench of 2 cells with the learned potential PET-MAD, 64 runs (164 atoms): 2,941 to 5,178 s each on 4 vCPUs (AMD EPYC, Intel Xeon).", "r²SCAN relaxation in VASP, 128 runs (164 atoms): 1,108 to 4,688 s each on 16 vCPUs (AMD EPYC, Intel Xeon).", "HSE06 single point in VASP, 4 runs (164 atoms): 1,620 to 2,258 s each on 16 vCPUs (AMD EPYC, Intel Xeon)."]}